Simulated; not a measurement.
{"formula": "Rb2NpF7", "space_group": "C2/c", "property": "effective masses", "method": {"name": "r²SCAN without spin–orbit coupling or phonons, as the bare bands' conductivity masses, averaged over each edge's carriers at 300 K", "program": "The DFT code and BoltzTraP2 26.3.1"}, "notes": ["A carrier's mass is the harmonic mean over directions.", "The distance to the next band is the least at one k-point, among the states within 0.1 eV of the edge.", "A density-of-states mass is that of one band with both spins which would hold as many carriers.", "The moments are held in their order, which a real crystal may have lost at 300 K. Another order, even of nearly the same energy, can halve or double a heavy mass.", "Values are capped at 50 mₑ. A heavier mass is only rough, and the interpolation's noise can make it far too light.", "In reality an actinide's 5f bands are much changed by spin–orbit coupling and by correlation, which are left out, so the figures for any edge that is made of them are only a rough guide.", "Coordinates of k are in the reciprocal axes of the conventional cell.", "The remaining notes are on the crystal's structure and ground state.", "A partly filled 5f shell has several states in r²SCAN, and a calculation can end in one that is up to 0.1 eV per atom above the lowest, with another gap and another ranking of the magnetic orders.", "The ground state's moments on neptunium are the spins alone, without the orbital moments that spin–orbit coupling brings. The real moments on neptunium, and their order, may be quite different, or they may vanish.", "r²SCAN puts the filled 5f levels of neptunium too high and the empty ones too low, so the real gap may be much wider than r²SCAN's, as it was by 1.5 to 2 eV in our tests of three dioxides.", "With spin–orbit coupling a gap in r²SCAN is usually too narrow, so it needn't be nearer the real one than the gap without.", "r²SCAN can choose the wrong magnetic order, or give one to a crystal that really has none."], "caution": "Some of these results are doubtful; see the notes after them.", "values": {"electron_mass_mₑ": 25, "electron_masses_by_direction_mₑ": {"along c": 8.3, "along b": "over 50", "normal to the bc plane": "over 50"}, "electron_density_of_states_mass_mₑ": 14, "effective_density_of_conduction_states_at_300_K_per_cm3": 1.3e+21, "conduction_bottom_at": "zone-boundary point k = (0.5, 0.5, 0)", "distance_to_the_next_conduction_band_of_its_spin_eV": 0.0, "distance_to_the_conduction_bottom_of_the_other_spin_eV": 1.0, "hole_mass_mₑ": "over 50", "hole_masses_by_direction_mₑ": {"at 2° from c": 25, "at 2° from the normal to the bc plane": "over 50", "along b": "over 50"}, "hole_density_of_states_mass_mₑ": 16, "effective_density_of_valence_states_at_300_K_per_cm3": 1.6e+21, "valence_top_at": "zone-boundary point k = (1, 0, 0)", "distance_to_the_next_valence_band_of_its_spin_eV": 0.0, "distance_to_the_valence_top_of_the_other_spin_eV": 1.5}, "structure": {"cell": {"a": 14.014, "b": 6.954, "c": 8.085, "beta": 124.42}, "sites": [["Rb", "8f", 0.1717, 0.0098, 0.1152], ["Np", "4e", 0, 0.4728, 0.25], ["F", "4e", 0, 0.1554, 0.25], ["F", "8f", 0.0745, 0.373, 0.0815], ["F", "8f", 0.1104, 0.2911, 0.7907], ["F", "8f", 0.1702, 0.3804, 0.4812]], "relaxed_in": "r²SCAN", "starting_structure": "a calculated one from the Alexandria database"}, "ground_state": {"method": "r²SCAN", "program": "dft", "energy_above_hull_meV_per_atom": 0, "magnetic_order": "ferromagnetic", "kind_of_order_is_decided_in_this_method": false}, "notes_on_the_results": {"notes": ["Electrons, whose edge lies at the zone-boundary point k = (0.5, 0.5, 0): 8.27 mₑ along c, 1300 along b and 1500 normal to the bc plane, with a harmonic mean of 24.5. Their density-of-states mass, that of one band with both spins which would hold as many carriers as all their valleys do, is 14.1 mₑ. At the edge's own wavevector, the next band of its spin lies 0.12 eV higher. Among the states within 0.1 eV of the edge, that vertical distance falls to zero. The other spin's edge lies about 1.00 eV higher.", "The valence band comes within 0.02 eV of its top at the zone-boundary point k = (0.5, 0.5, 0) too.", "Holes, whose edge lies at the zone-boundary point k = (1, 0, 0): 24.8 mₑ at 2° from c, 72 at 2° from the normal to the bc plane and 200 along b, with a harmonic mean of 51. Their band comes within 0.02 eV of that edge at the zone-boundary point k = (0.5, 0.5, 0), where the gap counts as direct. Their density-of-states mass, that of one band with both spins which would hold as many carriers as all their valleys do, is 16.1 mₑ. At the edge's own wavevector, the next band of its spin lies 0.12 eV lower. Among the states within 0.1 eV of the edge, that vertical distance falls to zero. The other spin's edge lies about 1.50 eV lower.", "HSE06 puts the conduction bottom at Γ, so the electrons' masses may differ from these.", "HSE06 puts the valence top at Γ, so the holes' masses may differ from these.", "The gap of these bands, 0.94 eV, is well under HSE06's, 3.32, so their edges may be other states than the real ones, or have other shapes.", "The remaining notes are on the crystal's structure and ground state.", "The magnetic order is undecided, since the lowest states are too close to rank with confidence."], "on_the_method": {"known_error": "We have no test on magnets or on bands as narrow as its electrons' and holes', whose masses depend strongly on the functional, and whose real carriers often hop as small polarons."}}, "run_times": {"this_property": ["r²SCAN single point with band energies, 4 runs (20 atoms, 128 k-points, spin-polarised): from 67 s (bands at 46 k-points) to 2.6 min (bands at 320 k-points) on 16 vCPUs (Intel Xeon), summing to 7.0 min.", "BoltzTraP2, band interpolation and Boltzmann transport (20 atoms, 8 bands, 267 irreducible k-points): 4 s on 4 vCPUs (AMD EPYC).", "Together these used 1.9 vCPU-hours."]}}